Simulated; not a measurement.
{"material": "CaSi on GaAs(110)", "family": "semiconductors under one contact", "design": {"semiconductor": "GaAs", "face": "(110)", "contact": "CaSi"}, "name": "CaSi on GaAs(110)", "semiconductor": "GaAs", "semiconductor_face": "(110)", "contact": "CaSi", "contact_structure": "CrB type", "contact_space_group": "Cmcm", "spin": "none, so any magnetic order is left out", "terminating_element": null, "segregated_element": null, "method": "Periodic cells of alternating semiconductor and contact, each with two interfaces and its own orientation of the contact, which takes the strain. The learned potential PET-MAD chose each cell's endings and arrangement. Our DFT code then relaxed all but the semiconductor's middle in r²SCAN (PAW, 480 eV). A barrier joins r²SCAN's Fermi level to the bulk's HSE06 band edges through the electrostatic potential in that middle, with spin–orbit coupling in the valence edge. It and the interface energy are means of the cell's two interfaces. The interface energy is against the bulk semiconductor and the strained contact, whose strain energy is the learned potential's, at the chemical potentials given, which are in the middle of any range that is left free, and against the pure element for any added atoms. That with no reservoir has each cell at the potentials that favour it least, of those that the two crystals allow. A relaxation has settled once its forces are under 0.12 eV/Å and the next step promises under 0.03 eV, or once they are under 0.35 eV/Å and two steps have gained under 0.03 eV.", "check_against_measurements": {"summary": "The calculated electron barriers were compared with 84 published values, for cleanly laid metals and a few silicides on 16 semiconductors, and their difference between two semiconductors under one contact was 0.42 eV off (root mean square), or 0.38 eV without two partly finished cases. Diamond, SiC, GaN and ZnO were then set aside, as their barriers had been 0.6 to 1.2 eV off in separate checks of changing the contact, and on the other eleven it was 0.30 eV off, against 0.58 eV for predicting none, with barriers that were 0.16 eV too low on average, and nearly 0.4 eV on ZnS, ZnTe and CdTe. The difference between two contacts on one III–V crystal was worse than predicting none, and so was that between two nitrides or other such compounds on Si or Ge. On Ge, counting a later comparison, six of the seven contacts that were calculated under 0.35 eV measure 0.49 to 0.60. The ordered alloys, InAs, GaSb, AlSb, AlP, BP, BAs, BeTe, CdSe, the polar faces of CdS, compound contacts on any of these but Si and Ge, hole barriers, interface energies and the effect of changing the face are unchecked.", "properties": {"electron barrier": {"bar": "missed, with an error in a change of 0.42 eV, against a bar of 0.40 and 1.50 for predicting no change, once two partly finished cases are counted", "least_change_taken_as_resolved": "0.45 eV"}}, "failed": {"a barrier's change between two contacts on one III–V crystal": "an error in a change of 0.22 eV, against a bar of 0.40 and 0.17 for predicting no change", "a barrier's change between two nitrides or other such compounds on Si or Ge": "an error in a change of 0.36 eV, against a bar of 0.40 and 0.26 for predicting no change"}}, "notes": ["arsenic's chemical potential is against its layers as r²SCAN relaxed them, which lie much further apart than in grey arsenic", "every interface is clean and at 0 K; the search lets the outer 3 to 4 Å of each crystal mix, which for a reactive metal can take up most or all of the contact, as that may be only 11 Å thick", "the search is short and can miss the lowest arrangement, and the barriers have no image lowering or band bending", "the k-mesh is shifted to leave out the zone's centre, so states at a band's very edge aren't sampled; a negative barrier means that the Fermi level lies in the band, and its size is rough", "VASP supplied the band edges' small steps from the k-mesh to the true extrema, and the spin–orbit shift"], "caution": "Some of these results are doubtful; see the notes after them.", "electron_barrier_eV": 0.09, "hole_barrier_eV": 1.14, "hse06_band_gap_eV": 1.23, "interface_energy_J_per_m2": -0.65, "interface_energy_with_no_reservoir_J_per_m2": 0.24, "values_are": "means over the cells", "cells_without_a_result": 0, "barrier_standard_error_eV": 0.14, "barrier_standard_error_is": "from the 0.14 eV by which such a contact's cells usually scatter", "chemical_potentials_against_the_elements_eV": {"Ga": -0.45, "As": -0.45, "Ca": -0.61, "Si": -0.61}, "cells": [{"contact_face": "(110)", "contact_strains_percent": [2.8, -2.4], "area_angstrom2": 45.5, "formula": "As26Ca18Ga23Si12", "electron_barrier_eV": 0.09, "hole_barrier_eV": 1.14, "interface_energy_J_per_m2": -0.65, "rough_electron_barriers_at_the_semiconductors_upper_and_lower_faces_from_the_field_in_its_middle_eV": [0.04, 0.14], "k_mesh": [4, 4, 1], "largest_force_eV_per_angstrom": 0.119, "relaxation_settled": true, "thickest_mixed_layer_angstrom": 2.3, "contact_atoms": 30, "contact_atoms_over_3.6_angstrom_from_the_semiconductors": 20, "structure_from_the_learned_potential": {"lattice_angstrom": [[4.01, 5.671, 0.0], [-4.01, 5.671, 0.0], [1.117, -2.698, 40.875]], "species": ["Si", "Si", "Si", "Si", "Ca", "Ca", "Ca", "Ca", "As", "As", "Ga", "Ca", "As", "As", "Ga", "Ga", "Ga", "Ga", "As", "As", "Ga", "As", "Ga", "As", "Ga", "As", "Ga", "As", "Ga", "As", "Ga", "As", "Ga", "As", "Ga", "As", "Ga", "As", "Ga", "As", "Ga", "As", "Ga", "As", "Ga", "As", "Ga", "As", "As", "As", "Ga", "Ga", "Ga", "Ga", "As", "As", "Ca", "As", "As", "Ca", "Ca", "Ca", "Ca", "Si", "Si", "Si", "Si", "Ca", "Ca", "Ca", "Ca", "Si", "Si", "Si", "Si", "Ca", "Ca", "Ca", "Ca"], "cartesian_positions_angstrom": [[0.88, 8.215, -17.123], [0.877, 2.53, -17.078], [2.864, 6.941, -16.38], [-1.102, 6.935, -16.378], [2.796, 4.116, -15.383], [-1.048, 4.105, -15.371], [-3.095, 7.105, -13.944], [0.88, 7.07, -13.969], [0.878, 9.91, -13.527], [0.849, 4.282, -13.039], [-0.973, 9.993, -11.952], [-1.52, 4.194, -11.255], [-2.039, 7.108, -10.336], [2.055, 7.264, -10.115], [-0.157, 11.29, -9.978], [0.053, 6.155, -9.559], [-1.979, 8.412, -8.106], [1.996, 8.519, -7.985], [0.043, 4.24, -8.069], [-0.02, 9.909, -7.99], [0.0, 0.0, -6.015], [-2.005, 7.088, -6.015], [0.0, 5.671, -6.015], [2.005, 7.088, -6.015], [2.005, 2.835, -4.01], [0.0, 9.924, -4.01], [-2.005, 2.835, -4.01], [0.0, 4.253, -4.01], [-4.01, 5.671, -2.005], [-2.005, 7.088, -2.005], [0.0, 5.671, -2.005], [2.005, 7.088, -2.005], [2.005, 2.835, 0.0], [0.0, 9.924, 0.0], [-2.005, 2.835, 0.0], [0.0, 4.253, 0.0], [0.0, 0.0, 2.005], [-2.005, 7.088, 2.005], [0.0, 5.671, 2.005], [2.005, 7.088, 2.005], [-2.005, 8.506, 4.01], [0.0, 9.924, 4.01], [-2.005, 2.835, 4.01], [0.0, 4.253, 4.01], [0.0, 0.0, 6.015], [-2.005, 7.088, 6.015], [0.0, 5.671, 6.015], [2.005, 7.088, 6.015], [-0.028, 9.936, 8.044], [0.023, 4.263, 8.044], [2.001, 8.511, 7.928], [-2.006, 8.442, 8.09], [0.124, 5.813, 10.007], [3.878, 5.813, 10.008], [2.0, 7.22, 10.043], [-2.008, 7.206, 10.191], [-2.01, 4.195, 10.611], [0.098, 4.743, 12.27], [-0.114, 10.416, 12.27], [0.077, 1.913, 12.826], [-0.103, 7.584, 12.819], [-2.014, 4.902, 14.281], [1.996, 4.927, 14.334], [-2.014, 7.748, 15.38], [1.995, 7.762, 15.383], [-0.006, 0.803, 16.071], [-0.012, 6.474, 16.071], [-0.005, 9.286, 17.264], [-0.012, 3.615, 17.263], [-2.014, 6.653, 18.387], [1.996, 6.654, 18.384], [-2.014, 3.826, 19.636], [1.995, 3.821, 19.621], [-0.008, 2.495, 20.226], [-0.009, 8.166, 20.226], [-0.013, 11.008, 21.453], [-0.004, 5.338, 21.455], [-2.014, 8.376, 22.562], [1.997, 8.375, 22.588]]}, "structure_relaxed_in_r2scan": {"lattice_angstrom": [[4.01, 5.671, 0.0], [-4.01, 5.671, 0.0], [1.035, -2.646, 40.898]], "species": ["Si", "Si", "Si", "Si", "Ca", "Ca", "Ca", "Ca", "As", "As", "Ga", "Ca", "As", "As", "Ga", "Ga", "Ga", "Ga", "As", "As", "Ga", "As", "Ga", "As", "Ga", "As", "Ga", "As", "Ga", "As", "Ga", "As", "Ga", "As", "Ga", "As", "Ga", "As", "Ga", "As", "Ga", "As", "Ga", "As", "Ga", "As", "Ga", "As", "As", "As", "Ga", "Ga", "Ga", "Ga", "As", "As", "Ca", "As", "As", "Ca", "Ca", "Ca", "Ca", "Si", "Si", "Si", "Si", "Ca", "Ca", "Ca", "Ca", "Si", "Si", "Si", "Si", "Ca", "Ca", "Ca", "Ca"], "cartesian_positions_angstrom": [[0.972, 8.2, -17.128], [0.972, 2.514, -17.083], [2.958, 6.962, -16.414], [-1.015, 6.96, -16.402], [2.912, 4.132, -15.36], [-0.958, 4.113, -15.372], [-3.011, 7.116, -13.988], [0.979, 7.084, -14.028], [0.997, 9.915, -13.468], [0.963, 4.299, -13.072], [-0.892, 10.092, -11.967], [-1.33, 4.177, -11.214], [-2.131, 7.126, -10.314], [1.994, 7.24, -10.122], [-0.171, 11.312, -9.956], [-0.048, 6.316, -9.356], [-2.002, 8.406, -8.124], [1.958, 8.511, -8.005], [0.004, 4.241, -8.041], [-0.05, 9.903, -7.967], [0.0, 0.0, -6.015], [-2.005, 7.088, -6.015], [0.0, 5.671, -6.015], [2.005, 7.088, -6.015], [2.005, 2.835, -4.01], [0.0, 9.924, -4.01], [-2.005, 2.835, -4.01], [0.0, 4.253, -4.01], [-4.01, 5.671, -2.005], [-2.005, 7.088, -2.005], [0.0, 5.671, -2.005], [2.005, 7.088, -2.005], [2.005, 2.835, 0.0], [0.0, 9.924, 0.0], [-2.005, 2.835, 0.0], [0.0, 4.253, 0.0], [0.0, 0.0, 2.005], [-2.005, 7.088, 2.005], [0.0, 5.671, 2.005], [2.005, 7.088, 2.005], [-2.005, 8.506, 4.01], [0.0, 9.924, 4.01], [-2.005, 2.835, 4.01], [0.0, 4.253, 4.01], [0.0, 0.0, 6.015], [-2.005, 7.088, 6.015], [0.0, 5.671, 6.015], [2.005, 7.088, 6.015], [-0.026, 9.939, 8.032], [0.026, 4.268, 8.032], [2.004, 8.511, 7.937], [-2.005, 8.436, 8.102], [0.132, 5.798, 10.005], [3.876, 5.799, 10.005], [2.004, 7.215, 10.035], [-2.006, 7.192, 10.19], [-2.006, 4.184, 10.636], [0.121, 4.733, 12.255], [-0.124, 10.404, 12.254], [0.081, 1.898, 12.854], [-0.085, 7.569, 12.853], [-2.007, 4.882, 14.258], [2.003, 4.904, 14.332], [-2.007, 7.717, 15.381], [2.003, 7.741, 15.377], [-0.003, 0.793, 16.041], [-0.0, 6.464, 16.041], [0.003, 9.281, 17.257], [-0.006, 3.611, 17.257], [-2.006, 6.664, 18.375], [2.003, 6.664, 18.374], [-2.005, 3.825, 19.642], [2.004, 3.822, 19.629], [0.001, 2.527, 20.219], [-0.002, 8.198, 20.217], [-0.001, 11.035, 21.46], [0.002, 5.365, 21.464], [-2.003, 8.428, 22.579], [2.006, 8.424, 22.598]]}}], "notes_on_the_results": {"notes": ["in cell 1 the two interfaces together are rich in the semiconductor's anions, as the search could choose among a face's endings and add atoms; a real contact with fewer to draw on could have another barrier", "at electron barriers under 0.23 eV the Fermi level is inside r²SCAN's own conduction band, whose electrons may hold the barrier up", "in its cell the two crystals have mixed, so the interface isn't abrupt: the barrier there is that of the mixed layer found, and not of the contact's own crystal and face, and the interface energy includes the heat of that reaction, as far as this thin cell and short search let it go", "the search could add or remove atoms at the chemical potentials given, as if from a reservoir, and the interface energy includes what that gained; had the two crystals been their only source, with pure elements left over, the same cells would give 0.24 J/m², or less if those elements reacted in turn", "the calculated gap is 0.2 to 0.4 eV narrower than the measured one"]}, "run_times": ["structure search with the learned potential PET-MAD, 6 runs (79 to 161 atoms): 296 to 608 s each on 16 vCPUs (AMD EPYC, Intel Xeon).", "r²SCAN relaxation in our DFT code (79 atoms): 112 s on 16 vCPUs (AMD EPYC).", "r²SCAN single point in our DFT code (79 atoms): 188 s on 16 vCPUs (AMD EPYC)."]}